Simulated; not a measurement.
{"conductor": "MoP (WC type)", "boundary": "(11-20) twin boundary", "disorientation_deg": 60, "series": ["The resistance of grain boundaries in MoP (WC type): twins by 180° on planes through [1-100]", "The resistance of grain boundaries in MoP (WC type): twins by 180° about the boundary's normal", "The resistance of the (11-20) twin boundary in WC type conductors"], "method": "Landauer transmission at zero bias between two semi-infinite perfect crystals, from plane-wave PAW DFT in our DFT code, in r²SCAN, PBEsol and LAK (the meta-GGA of Lebeda, Aschebrock and Kümmel), all on one structure. The junction's potential comes from a slab of 60 atoms, with about 15 Å or more of each crystal, k-points that span 57 Å or more, Fermi–Dirac occupations at 300 K and no search for lower electronic states. Each crystal's potential comes from a bulk run of its own. The plane waves fade out smoothly around 450 eV in r²SCAN, 300 eV in PBEsol and 570 eV in LAK. The conductance per area, G, is averaged over the electrons' energies at 300 K, with the atoms at rest, and is summed over 856 inequivalent k-points in r²SCAN, which the program refined. With G₁ and G₂ the perfect crystals' ballistic conductances, the specific resistance is 1/G − (1/G₁ + 1/G₂)/2, a formula that takes the arriving electrons' directions to be randomised. 1 fΩ m² is 10⁻¹⁵ Ω m². In r²SCAN, PBEsol and LAK we left out the program's second self-consistent run, at 300 K and on refined k-points.", "structure_found_by": "The clean boundary is flat, ordered and at 0 K. 1,073 trials on interatomic potentials, ranked by the learned potential PET-MAD, proposed its forms, at the crystal's own composition. r²SCAN relaxed the best in a periodic bicrystal, whose boundaries are about 13 Å apart, and this is the lowest that ended soundly, or the simplest that ties with it. It was then set between two perfect crystals at r²SCAN's lattice, which were held at the offset of that bicrystal's grains, and r²SCAN relaxed the 20 Å between them again, in a slab with about 7 Å or more of each.", "tests": "On 15 ordered grain boundaries in 11 conductors, 25 Å of each crystal in the slab changed the resistance by at most 0.5%. Relaxing a region about 10 Å thicker around each of those boundaries changed its resistance by at most 2%. As a second code, SIESTA with TBtrans repeated 200 of our smaller ordered boundaries in PBEsol, on the same structures and by the same formula. Of those, 95 had a guest, and 183 were drawn at random. It gave no result on 2 more. Our DFT code's whole resistance differed from SIESTA's by a median 1.3%, and by at most 20%.", "lab_check": "We found no usable measurement of the resistance of a boundary or fault in such a compound. On elemental metals' clean boundaries this method missed its lab check, as in earlier studies, since real polycrystals resisted up to several times as much.", "results": {"r²SCAN": {"specific_resistance_fOhm_m2": 6.47, "conductance_per_fOhm_m2": 0.1229, "perfect_crystal's_ballistic_conductance_per_fOhm_m2": 0.602, "percent_of_channels_reflected": 79.6, "program's_estimate_of_the_k_sum's_error_in_the_conductance_percent": 0.8}, "PBEsol": {"specific_resistance_fOhm_m2": 5.82, "conductance_per_fOhm_m2": 0.1346, "perfect_crystal's_ballistic_conductance_per_fOhm_m2": 0.621, "percent_of_channels_reflected": 78.3, "program's_estimate_of_the_k_sum's_error_in_the_conductance_percent": 0.8}, "LAK": {"specific_resistance_fOhm_m2": 7.21, "conductance_per_fOhm_m2": 0.1121, "perfect_crystal's_ballistic_conductance_per_fOhm_m2": 0.585, "percent_of_channels_reflected": 80.8, "program's_estimate_of_the_k_sum's_error_in_the_conductance_percent": 0.8}}, "range_across_methods_as_percent_of_their_mean": 21.4, "resistivity_that_one_such_boundary_across_a_line_every_10_nm_would_add_uOhm_cm": {"r²SCAN": 64.7, "PBEsol": 58.2, "LAK": 72.1}, "copper_calculated_likewise": {"boundary": "Σ5 (210)[001] symmetric tilt boundary", "specific_resistance_fOhm_m2": {"r²SCAN": 0.142, "PBEsol": 0.14, "LAK": 0.146}, "this_boundary's_over_that": {"r²SCAN": 46, "PBEsol": 42, "LAK": 49}}, "the_boundary": {"about": "In r²SCAN, for the clean boundary in the periodic bicrystal. A bond joins unlike atoms within 3.07 Å. An atom is disturbed if its neighbours lie, as a root mean square, over a tenth of the shortest bond from their places in either grain.", "lattice_constants_A": [3.235, 3.235, 3.181], "energy_J_m2": 0.952, "excess_volume_A3_per_A2": 0.46, "repeat's_area_A2": 17.8, "the_boundary's_plane_is": "no mirror or glide plane", "disturbed_atoms_per_nm2": 44.9, "net_bonds_missing_per_nm2": 11.2, "shortest_distances_A": {"bicrystal": {"Mo–Mo": 2.96, "Mo–P": 2.36, "P–P": 3.18}, "bulk": {"Mo–Mo": 3.18, "Mo–P": 2.45, "P–P": 3.18}}}, "its_electrons": {"method": "r²SCAN", "percent_reflected_at_0.15_eV_below_the_Fermi_level_at_it_and_0.15_eV_above": [82, 79, 80], "least_and_most_Bader_charge_e": {"between_the_crystals": {"P": [-0.88, -0.77], "Mo": [0.79, 0.84]}, "in_the_lower_crystal": {"P": -0.81, "Mo": 0.82}}}, "structure": {"repeat_in_the_plane_A": [[5.6036, 0.0, 0.0], [0.0, 3.1813, 0.0]], "lower_crystal": {"fills_the_heights_below_A": 3.464, "vectors_A": [[0.0, -3.1813, 0.0], [5.6036, 0.0, 0.0], [-2.8018, 0.0, 1.6176]], "atoms_A": [["Mo", 6.481, 2.386, 4.273], ["P", 5.547, 0.795, 5.89]]}, "atoms_between_A": [["P", 2.74, 0.795, 4.266], ["Mo", 0.874, 2.386, 4.279], ["P", 5.548, 0.795, 5.898], ["Mo", 3.679, 2.386, 5.872], ["P", 2.745, 0.795, 7.498], ["Mo", 0.875, 2.386, 7.52], ["Mo", 3.671, 2.386, 9.122], ["P", 5.532, 0.795, 9.141], ["Mo", 0.903, 2.386, 10.729], ["P", 2.739, 0.795, 10.742], ["Mo", 3.782, 2.386, 12.223], ["P", 0.058, 0.795, 12.45], ["P", 2.744, 2.386, 14.347], ["Mo", 4.623, 0.795, 14.574], ["P", 0.063, 2.386, 16.055], ["Mo", 1.899, 0.795, 16.068], ["P", 2.874, 2.386, 17.655], ["Mo", 4.735, 0.795, 17.674], ["Mo", 1.927, 0.795, 19.277], ["P", 0.057, 2.386, 19.299], ["P", 2.858, 2.386, 20.899], ["Mo", 4.726, 0.795, 20.925], ["P", 0.062, 2.386, 22.531], ["Mo", 1.928, 0.795, 22.518]], "upper_crystal": {"fills_the_heights_above_A": 23.333, "vectors_A": [[0.0, 3.1813, 0.0], [-5.6036, 0.0, 0.0], [2.8018, 0.0, 1.6176]], "atoms_A": [["Mo", -0.877, 0.795, 17.671], ["P", 0.057, 2.386, 19.289]]}}, "run_times": ["r²SCAN relaxation between two leads, in our DFT code (40 atoms): 52 s on 16 vCPUs (Intel Xeon).", "r²SCAN transmission in our DFT code (60 atoms): 933 s on 16 vCPUs (Intel Xeon).", "PBEsol transmission in our DFT code (60 atoms): 817 s on 16 vCPUs (Intel Xeon).", "LAK transmission in our DFT code (60 atoms): 585 s on 16 vCPUs (Intel Xeon)."]}